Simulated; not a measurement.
{"formula": "La8SiAs3Te4", "space_group": "R-3m", "property": "orbital make-up of the electronic states", "method": {"name": "r²SCAN+rVV10, with Löwdin's projections of the states", "program": "our DFT code", "known_error": "In our tests on 61 crystals, our DFT code and VASP agreed within 0.05 eV on a centre and 1 point on a share nine times in ten, but another choice of orbitals often changes a share by 10 to 60% of itself, and typically moves a centre by 0.1 eV, or by 0.3 for an early metal's d and 0.7 for a metal's p."}, "notes": ["Our DFT code projects the states on free atoms' orbitals, made orthogonal by Löwdin's method, and our own script averages over energy, so counts and shares are approximate.", "A shell's centre is the mean energy of the middle 80% of its filled states, over all its element's atoms, and its marks are the means around their 10% and 90% points. Its count includes its share of the bonds, so a formally empty shell has one too.", "Densities of states are of both spins, and are converged to about 5%, except beside narrow peaks and in dips. Those at the Fermi level are averaged over about 0.1 eV, so beside a steep edge they take in its tail.", "The rest of the states lies in shells that aren't named, such as most elements' outer s, or in no orbital, as between the atoms. Most metals' empty p shells aren't projected on, so their neighbours' counts and shares take in part of that weight.", "The d shell of La is wide enough to take in part of the neighbours' states, so its weight in the filled states and at the Fermi level can be too high.", "The f shell of La is empty in the free atom, so its count is mixed in from other states, and its weight in the filled states and at the Fermi level depends much on the projection.", "These states are calculated without spin–orbit coupling, which would split Te 5p."], "structure": {"cell": {"a": 8.885, "c": 22.244}, "sites": [["La", "6c", 0, 0, 0.2585], ["La", "18h", 0.1653, 0.8347, 0.0748], ["Si", "3a", 0, 0, 0], ["As", "9e", 0.5, 0, 0], ["Te", "3b", 0, 0, 0.5], ["Te", "9d", 0.5, 0, 0.5]], "relaxed_in": "r²SCAN+rVV10", "starting_structure": "a calculated one from the Alexandria database"}, "values": {"filled_shells": {"La 5d": {"electrons_per_atom": 2.0, "centre_eV": null, "lower_mark_eV": null, "upper_mark_eV": -0.6}, "La 4f": {"electrons_per_atom": 0.2, "centre_eV": -2.15, "lower_mark_eV": -5.0, "upper_mark_eV": -0.3}, "Si 3p": {"electrons_per_atom": 3.0, "centre_eV": -1.41, "lower_mark_eV": -2.1, "upper_mark_eV": -1.2}, "As 4s": {"electrons_per_atom": 1.5, "centre_eV": -10.52, "lower_mark_eV": -10.6, "upper_mark_eV": -10.4}, "As 4p": {"electrons_per_atom": 3.8, "centre_eV": -2.53, "lower_mark_eV": -3.4, "upper_mark_eV": -2.1}, "Te 5s": {"electrons_per_atom": 1.6, "centre_eV": -11.86, "lower_mark_eV": -12.0, "upper_mark_eV": -11.6}, "Te 5p": {"electrons_per_atom": 4.4, "centre_eV": -3.59, "lower_mark_eV": -4.4, "upper_mark_eV": -2.5}}, "states_at_the_fermi_level_per_eV_per_atom": 0.42, "mean_states_per_eV_per_atom_in_ranges_from_the_fermi_level": {"−1.5 to 0 eV": 0.33, "−0.3 to 0 eV": 0.33, "0 to 0.3 eV": 0.44, "0 to 1.5 eV": 0.81}, "shares_at_the_fermi_level_percent": {"La 5d": 77, "La 4f": 10, "Te 5p": 4, "As 4p": 3, "Si 3p": 2, "the rest": 4}, "states_at_the_fermi_level_per_eV_per_atom_of_its_element": {"La 5d": 0.64, "La 4f": 0.087, "Si 3p": 0.12, "As 4s": 0.002, "As 4p": 0.063, "Te 5s": 0.002, "Te 5p": 0.071}}, "ground_state": {"method": "r²SCAN+rVV10", "program": "our DFT code", "energy_above_hull_meV_per_atom": 0, "magnetic_order": "none"}, "notes_on_the_results": {"notes": ["Part of La 5d lies far down, among the s bands, which pull its lower mark down to −8.0 eV, and can pull its centre too, which comes out at −2.80 eV, so neither is given as a value.", "Energies are from the Fermi level, and states are counted down to −12 eV, or −17 for La 5d, Si 3p, As 4s, As 4p, Te 5s and Te 5p. A shell may have gaps between its marks, so its centre is a mean and needn't be a level. Weight in a distant band can pull a mark far out, and the centre too.", "Within 1.5 eV of the Fermi level the density of states, per eV and atom and averaged over about 0.1 eV, is highest (2.23) at the upper end of that range. Within 1.5 eV of the Fermi level it is lowest (0.036) at −0.95 eV."]}, "run_times": {"this_property": ["Our DFT code, r²SCAN+rVV10 single point with density of states (16 atoms, 5×5×5 k-mesh, 9×9×9 k-mesh for the density of states): 32 s on 16 vCPUs (AMD EPYC)."]}}